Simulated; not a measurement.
{"formula": "Hf5ZnIn4", "space_group": "P4/mmm", "property": "optical response and colour of a metal", "method": {"name": "r²SCAN", "program": "dft", "known_error": "In our tests on 21 metals, its reflectance near 633 nm missed the measured one by 4 percentage points in the median, but by 19 to 28 in copper, TiN and AuAl₂, and in an earlier test by 38 in VN."}, "notes": ["The spectrum is that of independent particles, without local fields or spin–orbit coupling. The free electrons' damping isn't calculated, but taken as 0.1 eV. The transitions between bands are smeared by 0.1 eV, and their lifetimes, which would smooth peaks and dips, are left out.", "A reflectance is a flat surface's at normal incidence, and the colour is that of its mirror reflection in daylight. They and ε are means over polarisations. The film is free-standing and has that mean ε, and the sunlight is AM1.5G. The sphere is far smaller than the wavelength, and a value for a range is a mean over photon energy.", "The lowest plasmon is taken as the first energy at which ε₁ rises through zero with an ε₂ under 2, or under 5 if that zero is sharp. The strongest peak of energy loss can lie far higher. Over 8 eV ε₁ often grazes zero, so the plasmon can be many eV wide, and another zero could have counted. Its energy hasn't been tested against measurement."], "structure": {"cell": {"a": 3.089, "c": 21.602}, "sites": [["Hf", "1a", 0, 0, 0], ["Hf", "2g", 0, 0, 0.2063], ["Hf", "2g", 0, 0, 0.4138], ["Zn", "1d", 0.5, 0.5, 0.5], ["In", "2h", 0.5, 0.5, 0.1033], ["In", "2h", 0.5, 0.5, 0.3093]], "relaxed_in": "r²SCAN", "starting_structure": "a calculated one from the Alexandria database"}, "values": {"unscreened_plasma_energy_of_free_electrons_eV": 4.45, "least_unscreened_plasma_energy_over_polarisations_eV": 2.72, "polarisation_of_plasmon_and_onset": "across c", "lowest_plasmon_eV": 14.03, "interband_onset_eV": null, "reflectance_percent": {"450 nm": 45, "550 nm": 48, "633 nm": 48, "650 nm": 47}, "permittivity_at_633_nm": {"ε1": 4.6, "ε2": 17}, "interband_ε2": {"0.5 eV": 53, "0.75 eV": 38, "1 eV": 23, "1.25 eV": 18, "1.5 eV": 19, "2 eV": 17, "3 eV": 16, "5 eV": 11}, "colour_CIELAB": {"L*": 75, "a*": 0, "b*": 3, "C*": 3}, "sunlight_absorbed_by_an_opaque_piece_percent": 46, "daylight_through_a_10_nm_film_percent": 27, "width_of_hyperbolic_range_eV": 0.0, "absorption_of_a_small_sphere_in_water_um2_per_um3": {"400 to 700 nm": 14, "700 to 1350 nm": 7.0}, "mean_interband_ε2_from_800_to_2500_nm": 28}, "ground_state": {"method": "r²SCAN", "program": "dft", "energy_above_hull_meV_per_atom": 19, "magnetic_order": "none"}, "notes_on_the_results": {"notes": ["The free electrons' plasma energy is 4.45 eV (5.1 across c and 2.7 along c). The plasmon is given for light polarised across c, where the crystal conducts best. That polarisation's ε₁ first rises through zero at 1.62 eV, but with an ε₂ of 16 that is too damped to count as a plasmon. The lowest zero that is sharp, or has little loss, is the plasmon at 14.03 eV.", "For light polarised across c, the ε₂ of the transitions between bands is already over 1 at 0.3 eV, the lowest energy that is looked at, so no onset is given. A clear window, in which it stays under 1 just above the plasmon, is looked for only where the plasmon lies under 5 eV.", "The absorption of a small sphere of it in water has no strong, clear peak between 0.5 and 5 eV, but rises to 48 μm² per μm³ by 5 eV. The sphere's plasmon needs ε₁ near −3.5 and a small ε₂.", "From 3.51 eV to 4.79 eV, ε₁ is negative for one polarisation and positive for another, and that is the widest of several such stretches. But to count as hyperbolic it has to be larger in size than ε₂ in both, and no such range is 0.05 eV wide. Within that stretch it comes nearest at 4.50 eV, where ε is −1.9 + 12i across c and 1.7 + 11i along c."]}, "run_times": {"this_property": ["r²SCAN single point with independent-particle optics (10 atoms, 288 k-points, 144-point k-mesh for the optics, 185 bands, k·p interpolation between the k-points): 3.2 min on 4 vCPUs (AMD EPYC)."]}}